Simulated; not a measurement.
{"formula": "GdNpO4", "space_group": "P4/mmm", "property": "Bader charges", "method": {"name": "r²SCAN+U (U = 1 eV on Np), with Bader's analysis of the density", "program": "our DFT code", "known_error": "In our tests on over 100 crystals, our DFT code's and VASP's mean charges of an element differed by 0.01 e in the median, and by about 0.3 e at most, in perchlorates, where our DFT code's match a calculation with all the electrons."}, "notes": ["A Bader charge is not an oxidation state: in a salt it's usually smaller, and in an alloy it also counts how the atoms share the space.", "Our own script averages the atoms' charges, and gives any maximum of the density on a bond between two like atoms of a non-metal or metalloid to those atoms.", "The values leave out spin–orbit coupling.", "The remaining notes are on the crystal's structure and ground state.", "The ground state's moments on neptunium are the spins alone, without the orbital moments that spin–orbit coupling brings. The real moments on neptunium, and their order, may be quite different, or they may vanish.", "With spin–orbit coupling a gap in r²SCAN+U is usually too narrow, so it needn't be nearer the real one than the gap without.", "r²SCAN+U can choose the wrong magnetic order, or give one to a crystal that really has none."], "structure": {"cell": {"a": 3.78, "c": 5.404}, "sites": [["Gd", "1a", 0, 0, 0], ["Np", "1d", 0.5, 0.5, 0.5], ["O", "4i", 0, 0.5, 0.2655]], "relaxed_in": "r²SCAN+U (U = 1 eV on Np)", "starting_structure": "a calculated one, made by putting other elements into a structure from the Materials Project or the Crystallography Open Database and relaxing it with the learned potential PET-OMat"}, "values": {"mean_charges_e": {"Gd": 2.19, "Np": 2.75, "O": -1.23}, "mean_basin_volumes_Å3": {"Gd": 13.6, "Np": 14.5, "O": 12.3}}, "ground_state": {"method": "r²SCAN+U", "program": "our DFT code", "energy_above_hull_meV_per_atom": 7, "magnetic_order": "ferromagnetic"}, "run_times": {"this_property": ["Our DFT code, r²SCAN+U single point with Bader charges (6 atoms, 512 k-points, spin-polarised): 18 s on 4 vCPUs (AMD EPYC)."]}}